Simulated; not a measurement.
{"formula": "NaTl2HoI6", "space_group": "R3", "property": "relaxed structure and formation energy", "method": {"name": "r²SCAN+rVV10", "program": "our DFT code"}, "notes": ["A learned potential took the relaxation's first steps, and DFT finished it. No distortion of lower symmetry was looked for, except any that an order of spins or orbitals brings, so the crystal may be unstable against one.", "The values with spin–orbit coupling rest on a further run, with no atom moved. All the others leave it out. In our tests on six compounds, our DFT code and VASP differed by 0.01 eV per atom on average in the coupling's effect on the formation energy.", "The hull is built from a list of measured and predicted phases of these elements, in the same method. Most of those were relaxed by a learned potential and then loosely by DFT, which in a few left the potential's cell as it was.", "A label such as Tl1 counts that element's sites, in the structure's order.", "Our list of phases has no other structure of this formula, so none was compared.", "Ho is calculated as trivalent, with its 4f electrons held in the core, so their moment and levels are left out. Its PAW file is pslibrary's, regenerated with an added f projector that was set by agreement with VASP.", "Holding 4f in the core leaves false steps in formation energy from one lanthanide to the next. The energy above the hull mostly cancels these steps. A frozen 4f shell overstates the lanthanides' contraction. In our r²SCAN tests against measured cells, insulators' volumes were typically 2% too large with Pr or Nd and 1 to 2% too small with Dy to Tm, against 0.5% too large with Y, La or Lu.", "The gap in r²SCAN+rVV10 is usually too narrow, but the 4f levels that are left out, above all Pr's and Tb's, can really lie inside a wide gap, and make the real one narrower still.", "With spin–orbit coupling a gap in r²SCAN+rVV10 is usually too narrow, so it needn't be nearer the real one than the gap without.", "Its values with spin–orbit coupling are our DFT code's without it, plus the changes that VASP finds in r²SCAN, since our DFT code can't add it with our PAW files that hold 4f electrons in the core."], "structure": {"cell": {"a": 8.362, "c": 20.437}, "sites": [["Na", "3a", 0, 0, 0], ["Tl", "3a", 0, 0, 0.2102], ["Tl", "3a", 0, 0, 0.7194], ["Ho", "3a", 0, 0, 0.5045], ["I", "9b", 0.0205, 0.6126, 0.2584], ["I", "9b", 0.0759, 0.3396, 0.0905]], "relaxed_in": "r²SCAN+rVV10", "before_relaxation": {"source": "a calculated one from the Alexandria database", "space_group": "R3", "cell": {"a": 8.466, "c": 21.456}, "sites": [["Na", "3a", 0, 0, 0], ["Tl", "3a", 0, 0, 0.2044], ["Tl", "3a", 0, 0, 0.7109], ["Ho", "3a", 0, 0, 0.5052], ["I", "9b", 0.0237, 0.6154, 0.257], ["I", "9b", 0.0753, 0.3424, 0.0934]]}}, "values": {"formation_energy_eV_per_atom": -1.202, "energy_above_hull_meV_per_atom": 27, "band_gap_eV": 3.49, "gap_is_direct": false, "least_direct_gap_eV": 3.58, "density_g_per_cm3": 5.47, "volume_Å3_per_atom": 41.25, "magnetic_order_without_4f_moments": "none", "formation_energy_with_spin_orbit_eV_per_atom": -1.159, "band_gap_with_spin_orbit_eV": 3.12, "least_direct_gap_with_spin_orbit_eV": 3.19, "dimensions_of_bonding": 3, "is_polar": true, "nearest_neighbours_Å": {"Ho–I": 2.99, "Na–I": 3.11, "Tl–I": 3.47}, "neighbours": {"Na": "6 I (3 at 3.11 and 3 at 3.18 Å) [NaI₆ octahedron, angles 86 to 98°]", "Tl1": "6 I (3 at 3.47 and 3 at 3.56 Å)", "Tl2": "6 I (3 at 3.48 and 3 at 3.56 Å)", "Ho": "6 I (3 at 2.99 and 3 at 3.01 Å) [HoI₆ octahedron]", "I1": "1 Ho at 3.01 Å, 1 Na at 3.11 Å and 2 Tl at 3.47 and 3.56 Å", "I2": "1 Ho at 2.99 Å, 1 Na at 3.18 Å and 2 Tl at 3.48 and 3.56 Å"}, "lowest_mixture_of_other_formulas": [{"formula": "HoI3", "space_group": "R-3", "share_of_atoms": 0.4, "formation_energy_eV_per_atom": -1.611, "structure_is_by_analogy": true}, {"formula": "TlI", "space_group": "Cmcm", "share_of_atoms": 0.4, "formation_energy_eV_per_atom": -0.724, "structure_is_from": "the Materials Project"}, {"formula": "NaI", "space_group": "Fm-3m", "share_of_atoms": 0.2, "formation_energy_eV_per_atom": -1.472, "structure_is_from": "the Materials Project"}], "energy_above_that_mixture_meV_per_atom": 27}, "notes_on_the_results": {"notes": ["Through its 6 I, Na shares a face with 1 Tl, edges with 3 Tl, and corners with 3 Tl and 6 Ho. Through its 6 I, Tl1 shares a face with 1 Na, edges with 3 Ho, and corners with 3 Na and 6 Tl (Tl–I–Tl 111 to 118°). Through its 6 I, Tl2 shares a face with 1 Ho, edges with 3 Na, and corners with 6 Tl (Tl–I–Tl 111 to 118°) and 3 Ho. Through its 6 I, Ho shares a face with 1 Tl, edges with 3 Tl, and corners with 6 Na and 3 Tl.", "The formation energy is relative to bcc Na, hcp Tl, hcp Ho (taken without spin, though weak 5d moments would lower that metal by about 20 meV per atom in r²SCAN with 4f frozen) and solid I₂.", "No moments survive from a start with parallel spins.", "The band gap is indirect, from a point near k = (0.29, −0.2, 0.17) to the zone-boundary point k = (0.5, 0, 0.5). The least direct gap lies at a point near k = (0.23, 0.07, 0.07). Here k is in the reciprocal axes of the conventional cell.", "In VASP's r²SCAN, the gap with spin–orbit coupling is 3.16 eV, against 3.53 eV without it. Its band edges weren't searched for again with spin–orbit coupling, so its gap with that may be too wide."], "on_the_method": {"known_error": "On compounds with a large volume per atom in our tests, it missed measured formation enthalpies by 0.06 eV per atom and volumes by 1.7% on average. Its competing phases and elements may have used any of our builds. Put on one zero, their energies agreed within 0.13 meV per atom in nine of ten, but about one magnetic run in fifty ended in another state."}}, "run_times": {"relaxation_and_ground_state": ["The learned potential PET-OMat, first guess at the structure, which DFT may not use (10 atoms): 10 s on 4 vCPUs (AMD EPYC).", "Our DFT code, r²SCAN+rVV10 single point (10 atoms, 3×3×3 k-mesh, spin-polarised): 32 s on 4 vCPUs (Intel Xeon).", "Our DFT code, r²SCAN+rVV10 relaxation, 2 runs (10 atoms): 11 s (98 k-points, 2 steps) and 19 s (3×3×3 k-mesh, 7 steps) on 16 vCPUs (Intel Xeon).", "Our DFT code, r²SCAN+rVV10 single point with band energies, 3 runs (10 atoms, 3×3×3 k-mesh): from 7 s (bands at 52 k-points) to 15 s (bands at 44 k-points) on 16 vCPUs, summing to 34 s."]}}